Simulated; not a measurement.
{"formula": "Mg3Rh2Zn4", "space_group": "C2/m", "property": "Bader charges", "method": {"name": "r²SCAN, with Bader's analysis of the density", "program": "our DFT code", "known_error": "In our tests on over 100 crystals, our DFT code's and VASP's mean charges of an element differed by 0.01 e in the median, and by about 0.3 e at most, in perchlorates, where our DFT code's match a calculation with all the electrons."}, "notes": ["Sites are numbered by element in the order of the structure's list, and are given only where an element's atoms differ by 0.05 e or more.", "A Bader charge is not an oxidation state: in a salt it's usually smaller, and in an alloy it also counts how the atoms share the space.", "Our own script averages the atoms' charges, and gives any maximum of the density on a bond between two like atoms of a non-metal or metalloid to those atoms.", "Electrons between the atoms, as in an electride, count as an atom's unless the density has a maximum there."], "structure": {"cell": {"a": 8.97, "b": 3.872, "c": 8.292, "beta": 111.71}, "sites": [["Mg", "2a", 0, 0, 0], ["Mg", "4i", 0.3212, 0, 0.4287], ["Rh", "4i", 0.3475, 0, 0.7861], ["Zn", "4i", 0.0115, 0, 0.6778], ["Zn", "4i", 0.3304, 0, 0.107]], "relaxed_in": "r²SCAN", "starting_structure": "a calculated one from the Alexandria database"}, "values": {"mean_charges_e": {"Mg": 1.56, "Rh": -1.61, "Zn": -0.37}, "charges_of_unlike_sites_e": {"Zn1": -0.58, "Zn2": -0.15}, "mean_basin_volumes_Å3": {"Mg": 5.6, "Rh": 24.4, "Zn": 17.0}}, "ground_state": {"method": "r²SCAN", "program": "our DFT code", "energy_above_hull_meV_per_atom": 63, "magnetic_order": "none"}, "run_times": {"this_property": ["Our DFT code, r²SCAN single point with Bader charges (9 atoms, 675 k-points): 16 s on 16 vCPUs (AMD EPYC)."]}}